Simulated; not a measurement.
{"property": "core-level binding energies and their shifts (XPS)", "surface": "4H-SiC(0001), with one OH on each top Si atom", "species": "What this step leaves on the surface.", "step": "First ligand exchange, on 4H-SiC(0001), with one OH on each top Si atom: WF₆ binds at O–H and loses F as HF", "equation": "O–H* + WF₆ → O–WF₅* + HF", "notation": "A star marks what is bound to the surface.", "molecules": ["WF₆, tungsten hexafluoride", "HF, hydrogen fluoride"], "structure_from": "r²SCAN+rVV10 in our DFT code relaxed it, after a search with a learned potential. In that functional the step's energy is +0.11 eV, where a negative one is downhill. That doesn't show that the step occurs, and the product may have lower forms.", "series": ["Core levels after a step on several surfaces: WF₆ binds at X–H and loses F as HF, changing the surface"], "slab": "The slab was cut from the bulk crystal, with 4 bilayers and an H-capped back. The lowest bilayer and its H are held. The best arrangements from annealing with the learned potential PET-MAD-S were at most 0.01 eV lower in DFT. Here its cell has 48 C, 48 Si, 12 O, 23 H, W and 5 F in all, on 0.98 nm², which makes 1.02 of the added species per nm². The full, ordered layer is an idealised ending. It ends on a hexagonally stacked bilayer, which is one of this polytype's two sorts of terrace.", "definition": "A binding energy is the energy that takes one electron out of that atom's core shell, with the other electrons relaxed and the nuclei held, as in the main line of an X-ray photoelectron spectrum (XPS). It counts from the clean face's vacuum level, with the substrate's own lines held where they are on the clean face, as spectra are aligned in practice. A measured spectrum counts from the sample's Fermi level, and so lies several eV lower, so it's the distances between the lines here, the substrate's included, that compare with one. A shift is this line less the other, so that a positive one is a higher binding energy. Its initial-state part is the change in the depth of the shell's Kohn–Sham level without a hole, and its final-state part is the rest, which is negative where the hole is better screened. Satellites, multiplets and vibrations are left out.", "method": "Plane-wave PAW DFT in VASP 6.6.1, in r²SCAN, HSE06 and PBEsol, all on that one structure, with a cutoff of 450 eV, real-space projectors, Gaussian smearing of 0.05 eV, the Γ point, and the Coulomb kernel cut off across the vacuum. The PAW files are C, Si_GW, O, H, W_sv_GW and F. Each energy is the difference of two self-consistent total energies, with and without the hole (ΔSCF). The hole is spherical and has no spin, and the rest of the core is frozen. The runs have no spin. The electron leaves the slab. Our own classical correction turns the thin slab, with a hole in every cell, into a thick solid with one hole. It treats the hole as a charge in a layered dielectric (after Komsa and Pasquarello, Phys. Rev. Lett. 110, 095505, 2013), whose permittivity is the slab's own answer to a field in r²SCAN. With a hole the bands' fillings are held, with few or no empty bands, so VASP's warnings of too few bands and of their order are expected. The energy is minimised until a step gains under 3 meV, or for at most 16 steps (twice, if those still gain over 30), in PBEsol from the ground state's orbitals, and then in each other functional from the last one's. That aims at the state which grows out of the ground state, though where the hole pulls an empty level down, electrons can drift into it. Charges are Bader's, from critic2, and count the hole's own. They're only a rough guide to a shift, since a hole makes its atom's basin swell, and the border between two atoms of one element moves easily. So a species' gain of Bader electrons overstates what the hole draws from the slab, most of all where its atom is bonded to the surface. A bond here is a distance within about 0.4 Å of the sum of two covalent radii.", "scale": "The calculation gives only differences, so each functional is made to match one measured line of each element, which no shift depends on: W 4f7/2 at 31.4 eV from the Fermi level in tungsten (as given by the X-Ray Data Booklet), with HSE06 made to match r²SCAN on a smaller cell of it; F 1s at 694.31 eV in HF gas (as given by Beach, 1985); O 1s at 539.9 eV in H2O gas (as given by Ozaki et al., 2016); C 1s at 290.84 eV in CH4 gas (as given by Wang and Chong, 2025); Si 2p3/2 at 107.1 eV in SiH4 gas (our estimate from the 107.3 eV that Ozaki et al., 2016 give for Si 2p, which we take for the doublet's centre).", "known_errors": "Our lab check was on bare and ended faces of Si, Ge, diamond and SiC, small organic molecules on Si and Ge, and bare III–V faces. r²SCAN missed 31 measured shifts between two lines of one element in one sample by 0.12 eV on average, or 25% of their mean size (HSE06 by 0.12 eV and PBEsol by 0.14 eV), and by 0.6 at most, and had the right sign in 24 of the 25 of 0.2 eV or more. It missed 6 distances between lines of unlike elements by 0.17 eV on average, or 0.06% (HSE06 by 0.16 eV and PBEsol by 0.24 eV), and by 0.3 at most. In a change of those from one species or surface to another it missed by 0.23 eV, or 25% of the changes' mean size. That met our own marks. It had no case like this one, with such a species on this sort of substrate, so these values' errors may be larger. A transition metal's own line in a compound is less sure: r²SCAN missed 6 measured shifts of Ti, Cr, Fe and Co between gases by 0.45 eV on average, or 18% (HSE06 by 0.30 eV). The scale of W is set in a metallic crystal, and carries over to other materials less well. On such scales r²SCAN's binding energies of gases were off from measurements by -0.1 to +0.1 eV for Sn, -1.2 to -0.3 eV for Ti, -1.1 to -0.3 eV for Cr, +0.3 to +0.4 eV for Fe and +0.2 to +0.9 eV for Co (at most 0.3%), and no other element was tested. A distance between such a line and another element's has that error too, and shifts between like compounds should be surer. On the molecules by which we chose the PAW files, r²SCAN's shifts differed on average from those of all-electron PySCF, whose whole core relaxes, by 0.07 eV for W (1%; 4 molecules; 0.03 eV in the final-state part alone), 0.03 eV for F (3%; 8 molecules; 0.01 eV in the final-state part alone), 0.03 eV for O (2%; 8 molecules; 0.05 eV in the final-state part alone), 0.05 eV for C (1%; 10 molecules; 0.03 eV in the final-state part alone) and 0.18 eV for Si (7%; 6 molecules; 0.11 eV in the final-state part alone). In tests on a few insulators and semiconductors, a line moved by 0.03 eV on average and 0.16 at most with the holes twice as far apart, at the same coverage (21 holes, in PBEsol); by 0.03 eV on average and 0.10 at most with a thicker slab (9 holes, in PBEsol); by 0.01 eV on average and 0.08 at most with a finer k-mesh (15 holes, in PBEsol); by 0.03 eV on average and 0.13 at most with a cutoff of 600 eV and exact projectors (9 holes, in r²SCAN). Between our thin slabs of one compound, the distance of the substrate's own lines from each other varies by up to about 0.4 eV (0.7 in SrTiO₃). No shift of a surface species from a free molecule was checked against measurements, and such a one also has the error of the face's vacuum level. The lines are for this coverage, and include the field of the species in the other cells. In three PBEsol tests outside metals, a quarter of the coverage moved a line by 0.14 to 0.37 eV, or 14 to 27% of the species' change to the vacuum level. A line also depends on its structure: bonds 0.02 Å shorter moved one molecule's Hf 4f by 0.22 eV.", "substrate": {"about": "Its own lines are of a hole on one atom near the clean slab's middle, which is only 6 Å under its outermost atoms, moved by their initial-state shifts to the mean of that element's atoms there.", "binding_energy_eV": {"Si 2p3/2": {"r²SCAN": 105.33, "HSE06": 105.47, "PBEsol": 105.29}, "C 1s": {"r²SCAN": 287.65, "HSE06": 287.85, "PBEsol": 287.87}}, "electronic_permittivity_in_the_slab's_middle_in_r²SCAN": 6.7, "change_of_the_vacuum_level_from_the_clean_face's_in_r²SCAN_eV": 0.82}, "lines": [{"line": "W 4f7/2", "atom": "W1", "which_is": "W in F5W, bonded to 5 F, and to O of the surface", "atoms_like_it_with_itself": 1, "bond_lengths_ang": {"F": [1.83, 1.84, 1.86, 1.86, 1.88], "surface O": [1.85]}, "height_over_the_clean_face's_outermost_heavy_atom_ang": 2.0, "doubt": "Its energy was slow to settle, probably as electrons drifted into a level that the hole pulls down. So every functional's value may include some or all of that transfer, and a measured line may be split, or lie higher. The functionals differ by over 1 eV, which is far more than usual.", "binding_energy_eV": {"r²SCAN": 41.74, "HSE06": 42.43, "PBEsol": 41.15}, "shifts": [{"from": "free WF6's W bonded to 6 F", "eV": {"r²SCAN": -4.13, "HSE06": -4.02, "PBEsol": -4.03}, "initial-state_part_in_r²SCAN_eV": -1.28, "final-state_part_in_r²SCAN_eV": -2.85}], "in_r²SCAN": {"bader_charge_without_and_with_the_hole_e": [3.37, 3.13], "species'_gain_of_bader_electrons_with_the_hole": 0.71, "correction_for_the_hole's_images_already_included_eV": 3.35}}, {"line": "F 1s", "atom": "F2", "which_is": "F in F5W, bonded to W", "atoms_like_it_with_itself": 1, "bond_lengths_ang": {"W": [1.86]}, "height_over_the_clean_face's_outermost_heavy_atom_ang": 3.8, "doubt": "Its energy was slow to settle, probably as electrons drifted into a level that the hole pulls down. So every functional's value may include some or all of that transfer, and a measured line may be split, or lie higher. ", "binding_energy_eV": {"r²SCAN": 689.99, "HSE06": 690.11, "PBEsol": 690.01}, "shifts": [{"from": "free WF6's F bonded to W", "eV": {"r²SCAN": -3.4, "HSE06": -3.34, "PBEsol": -3.33}, "initial-state_part_in_r²SCAN_eV": -1.8, "final-state_part_in_r²SCAN_eV": -1.6}], "in_r²SCAN": {"bader_charge_without_and_with_the_hole_e": [-0.6, 0.06], "species'_gain_of_bader_electrons_with_the_hole": 0.39, "correction_for_the_hole's_images_already_included_eV": 3.92}}, {"line": "F 1s", "atom": "F3", "which_is": "F in F5W, bonded to W", "atoms_like_it_with_itself": 4, "bond_lengths_ang": {"W": [1.88]}, "hydrogen_bonds": ["accepted from O, 1.71 Å from the H"], "height_over_the_clean_face's_outermost_heavy_atom_ang": 2.0, "doubt": "Its energy was slow to settle, probably as electrons drifted into a level that the hole pulls down. So every functional's value may include some or all of that transfer, and a measured line may be split, or lie higher. ", "binding_energy_eV": {"r²SCAN": 690.86, "HSE06": 690.92, "PBEsol": 690.81}, "shifts": [{"from": "free WF6's F bonded to W", "eV": {"r²SCAN": -2.53, "HSE06": -2.53, "PBEsol": -2.53}, "initial-state_part_in_r²SCAN_eV": -1.12, "final-state_part_in_r²SCAN_eV": -1.41}], "in_r²SCAN": {"bader_charge_without_and_with_the_hole_e": [-0.63, 0.03], "species'_gain_of_bader_electrons_with_the_hole": 0.23, "range_of_the_like_atoms'_initial-state_shifts_from_this_one_eV": [-0.08, 0.16], "correction_for_the_hole's_images_already_included_eV": 3.75}}, {"line": "O 1s", "atom": "O4", "which_is": "surface O bonded to Si, and to W of the species", "atoms_like_it_with_itself": 1, "bond_lengths_ang": {"Si": [1.72], "species W": [1.85]}, "height_over_the_clean_face's_outermost_heavy_atom_ang": 0.1, "binding_energy_eV": {"r²SCAN": 537.15, "HSE06": 537.22, "PBEsol": 537.11}, "in_r²SCAN": {"bader_charge_without_and_with_the_hole_e": [-1.27, -0.8], "correction_for_the_hole's_images_already_included_eV": 3.57}}], "agreement_of_the_functionals": {"shifts_whose_sign_they_agree_on": 3, "shifts_whose_sign_they_disagree_on": 0, "their_mean_span": "0.06 eV, or 2% of the shifts' mean size"}, "clean_face's_top_atoms'_binding_energies_in_r²SCAN_eV": ["O bonded to H and Si, 0.0 Å deep: 536.83"], "structure": {"about": "In Å, with z along the outward normal. The atoms with lines are numbered, and the rest of the species and the slab's nearest atoms follow.", "cell_ang": [[10.652, 0.0, 0.0], [-5.326, 9.225, 0.0], [0.0, 0.0, 25.0]], "atoms": ["W1 0.00 0.00 0.00", "F2 0.11 0.03 1.86", "F3 1.36 1.29 0.08", "O4 0.01 -0.03 -1.85", "F -1.22 1.35 0.18", "F 1.31 -1.32 0.12", "F -1.28 -1.30 0.21", "H 2.24 1.61 -1.35", "Si 0.01 -0.05 -3.57", "H 2.17 -2.02 -1.43", "H -0.73 -2.95 -1.50", "O -2.60 -1.67 -1.98", "O -2.64 1.44 -1.98", "O 2.96 1.49 -1.98", "H -0.66 3.31 -1.49", "O 2.91 -1.70 -1.97", "H -3.44 1.08 -1.56", "H -3.41 -1.97 -1.56", "C 1.79 -0.06 -4.16", "C -0.87 1.49 -4.17", "C -0.87 -1.58 -4.19", "O 0.12 -3.06 -1.95", "O 0.16 3.07 -1.95", "H 1.96 4.36 -1.50", "Si 0.02 3.04 -3.59", "Si -2.67 1.47 -3.61", "Si 0.02 -3.12 -3.59", "Si 2.71 1.49 -3.60", "Si -2.66 -1.61 -3.62", "Si 2.70 -1.62 -3.59"]}, "run_times": ["the ground state of a slab in VASP, in PBEsol and then r²SCAN and then HSE06, with its answer to a field (137 atoms): 1,490 s on 16 vCPUs (AMD EPYC).", "a core hole of a slab in VASP, in PBEsol and then r²SCAN and then HSE06, 4 runs (137 atoms): 642 to 1,120 s each on 16 vCPUs (AMD EPYC, Intel Xeon)."]}